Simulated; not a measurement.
{"formula": "EuMgF4", "space_group": "Cmcm", "property": "orbital make-up of the electronic states", "method": {"name": "r²SCAN, with Löwdin's projections of the states", "program": "our DFT code", "known_error": "In our tests on 61 crystals, our DFT code and VASP agreed within 0.05 eV on a centre and 1 point on a share nine times in ten, but another choice of orbitals often changes a share by 10 to 60% of itself, and typically moves a centre by 0.1 eV, or by 0.3 for an early metal's d and 0.7 for a metal's p."}, "notes": ["Our DFT code projects the states on free atoms' orbitals, made orthogonal by Löwdin's method, and our own script averages over energy, so counts and shares are approximate.", "A shell's centre is the mean energy of the middle 80% of its filled states, over all its element's atoms, and its marks are the means around their 10% and 90% points. Its count includes its share of the bonds, so a formally empty shell has one too.", "What a shell has below the lowest energy that is counted, as in the 2s bands of N, O and F, is left out, so its count can be short.", "Energies are from the valence-band top, and states are counted down to −12 eV. A shell may have gaps between its marks, so its centre is a mean and needn't be a level. Weight in a distant band can pull a mark far out, and the centre too.", "The shares of the highest filled and the lowest empty state are means over any states that are degenerate with them. Those within 0.3 eV can differ, since a flatter band nearby can outweigh that state.", "The d shell of Eu is wide enough to take in part of the neighbours' states, so its weight in the filled states can be too high.", "These states are calculated without spin–orbit coupling, which would split Eu 4f.", "The remaining notes are on the crystal's structure and ground state.", "A real form can lie above another if it is made at high pressure or temperature. DFT can also misrank two forms, as r²SCAN puts rutile above anatase, and hcp Co above bcc.", "r²SCAN can make the volume of a compound of divalent Eu 5% too small.", "r²SCAN puts europium's filled 4f states too high, so the real gap may be much wider than r²SCAN's.", "r²SCAN can choose the wrong magnetic order, or give one to a crystal that really has none."], "caution": "Some of these results are doubtful; see the notes after them.", "values": {"filled_shells": {"Eu 5d": {"electrons_per_atom": 0.6, "centre_eV": -8.19, "lower_mark_eV": -9.0, "upper_mark_eV": -7.0}, "Eu 4f": {"electrons_per_atom": 7.0, "centre_eV": -0.14, "lower_mark_eV": -0.2, "upper_mark_eV": -0.1}, "F 2p": {"electrons_per_atom": 5.7, "centre_eV": -7.63, "lower_mark_eV": -8.9, "upper_mark_eV": -6.6}}, "shares_within_0.3_eV_of_the_valence_band_top_percent": {"Eu 4f": 99}, "shares_within_0.3_eV_of_the_conduction_band_bottom_percent": {"Eu 5d": 12, "F 2p": 2, "the rest": 86}, "shares_of_the_highest_filled_state_percent": {"Eu 4f": 98, "F 2p": 1}, "shares_of_the_lowest_empty_state_percent": {"Eu 5d": 10, "F 2p": 1, "the rest": 90}, "other_spins_edge_below_the_valence_band_top_eV": 6.32, "other_spins_edge_above_the_conduction_band_bottom_eV": 0.48, "top_and_bottom_have_opposite_spins": false}, "structure": {"cell": {"a": 4.04, "b": 14.453, "c": 5.515}, "sites": [["Eu", "4c", 0, 0.3396, 0.25], ["Mg", "4c", 0, 0.0911, 0.25], ["F", "4a", 0, 0, 0], ["F", "4c", 0, 0.5991, 0.25], ["F", "8f", 0, 0.1886, 0.0022]], "relaxed_in": "r²SCAN", "starting_structure": "a calculated one from the Materials Project"}, "ground_state": {"method": "r²SCAN", "program": "our DFT code", "energy_above_hull_meV_per_atom": 54, "magnetic_order": "ferromagnetic", "kind_of_order_is_decided_in_this_method": false}, "notes_on_the_results": {"notes": ["The rest of the states lies in shells that aren't named, such as most elements' outer s, or in no orbital, as between the atoms. At the conduction-band bottom it is so large that the named shells are a poor description. Most metals' empty p shells aren't projected on, so their neighbours' counts and shares take in part of that weight.", "The remaining notes are on the crystal's structure and ground state.", "Another structure of this formula, one built by analogy in space group Cmc2_1, lies 35 meV per atom below the crystal.", "The magnetic order is undecided, since the lowest states are too close to rank with confidence.", "The gap depends on the order: in r²SCAN and on the same k-points, another state, with opposed spins and no net moment, has a gap that is 0.21 eV wider."]}, "run_times": {"this_property": ["Our DFT code, r²SCAN single point with density of states (12 atoms, 384 k-points, 1,960-point k-mesh for the density of states, spin-polarised): 77 s on 16 vCPUs (AMD EPYC)."]}}